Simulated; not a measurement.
{"formula": "Th5Sn4", "space_group": "P6_3/mcm", "property": "relaxed structure and formation energy", "method": {"name": "r²SCAN", "program": "our DFT code", "known_error": "On alloys and other crystals with few anions or none in our tests, it missed measured formation enthalpies by 0.05 eV per atom and volumes by 1.5% on average. Its competing phases and elements may have used any of our builds. Put on one zero, their energies agreed within 0.13 meV per atom in nine of ten, but about one magnetic run in fifty ended in another state."}, "notes": ["A learned potential took the relaxation's first steps, and DFT finished it. No distortion of lower symmetry was looked for, except any that an order of spins or orbitals brings, so the crystal may be unstable against one.", "The values with spin–orbit coupling rest on a further run, with no atom moved. All the others leave it out. In our tests on ThN and ThTe, the coupling raised the formation energy by 0.01 eV per atom in our DFT code, but by 0.06 and 0.03 in VASP.", "The hull is built from a list of measured and predicted phases of these elements, in the same method. Most of those were relaxed by a learned potential and then loosely by DFT, which in a few left the potential's cell as it was.", "In our tests the cohesive energies of Th to Cm missed by up to 1 eV per atom.", "The states at the Fermi level are averaged over about 0.1 eV.", "A label such as Th1 counts that element's sites, in the structure's order.", "The formation energy is relative to fcc Th and grey Sn.", "r²SCAN puts grey tin, the reference for Sn, about 0.1 eV per atom too far below white tin, the metal (against the real difference in Mehl et al., arXiv:2010.07168). So a metal's formation energy can be about 0.1 eV too high for each Sn atom, as our fit to measured intermetallics also finds, with a wide scatter. That changes its energy above the hull only where elemental Sn is a competing phase.", "Thorium has no stable isotope, so this crystal is radioactive."], "caution": "Some of these results are doubtful; see the notes after them.", "structure": {"cell": {"a": 9.719, "c": 6.585}, "sites": [["Th", "4d", "1/3", "2/3", 0], ["Th", "6g", 0.2778, 0, 0.25], ["Sn", "2b", 0, 0, 0], ["Sn", "6g", 0.6178, 0, 0.25]], "relaxed_in": "r²SCAN", "before_relaxation": {"source": "a measured one from the Crystallography Open Database", "space_group": "P6_3/mcm", "cell": {"a": 9.643, "c": 6.445}, "sites": [["Th", "4d", "1/3", "2/3", 0], ["Th", "6g", 0.28, 0, 0.25], ["Sn", "2b", 0, 0, 0], ["Sn", "6g", 0.6186, 0, 0.25]]}}, "values": {"formation_energy_eV_per_atom": -0.665, "energy_above_hull_meV_per_atom": 0, "cohesive_energy_eV_per_atom": 5.41, "band_gap_eV": 0.0, "states_at_fermi_level_per_eV_per_atom": 0.67, "unenhanced_sommerfeld_coefficient_mJ_per_K2_per_mol_of_atoms": 1.59, "density_g_per_cm3": 10.08, "volume_Å3_per_atom": 29.92, "magnetic_order": "none", "formation_energy_with_spin_orbit_eV_per_atom": -0.675, "band_gap_with_spin_orbit_eV": 0.0, "states_at_fermi_level_with_spin_orbit_per_eV_per_atom": 0.66, "dimensions_of_bonding": 3, "is_polar": false, "nearest_neighbours_Å": {"Th–Sn": 3.16, "Th–Th": 3.29}, "neighbours": {"Th1": "8 Th (2 at 3.29 and 6 at 3.90 Å) and 6 Sn at 3.45 Å", "Th2": "7 Sn at 3.16 to 3.45 Å and 4 Th at 3.90 Å", "Sn1": "6 Th at 3.16 Å and 2 Sn at 3.29 Å", "Sn2": "9 Th (1 at 3.30, 2 at 3.33 and 6 at 3.45 Å)"}, "lowest_mixture_of_other_formulas": [{"formula": "Th3Sn2", "space_group": "P4/mbm", "share_of_atoms": 0.556, "formation_energy_eV_per_atom": -0.604, "structure_is_by_analogy": true}, {"formula": "ThSn", "space_group": "Pbcm", "share_of_atoms": 0.444, "formation_energy_eV_per_atom": -0.648, "structure_is_by_analogy": true}], "energy_above_that_mixture_meV_per_atom": -41}, "measured": ["Measured at an unlisted temperature: a = 9.643 Å and c = 6.445 Å (Cirafici et al., Journal of the Less-Common Metals 90, 49, 1983; COD 1527243). The relaxed volume is 3.8% larger. In the measured cell, the relaxed fractional coordinates put every atom within 0.03 Å of its measured place.", "Measured: volume 28.83 Å³/atom (diffraction)."], "notes_on_the_results": {"notes": ["Learned potentials relaxed some other structures of this formula and put them higher, and DFT didn't calculate them, so one may still be lower. The nearest is in space group Pnma, and is estimated to lie about 25 meV per atom higher.", "The relaxed crystal is itself among the listed phases, one from the Materials Project, and the Materials Project or the COD lists a sample in its space group.", "No lower state came from starting with parallel or opposed spins."]}, "run_times": {"relaxation_and_ground_state": ["Our DFT code, r²SCAN single point, 2 runs (18 atoms): 25 s (96 k-points, light settings) and 71 s (36 k-points, spin-polarised) on 4 vCPUs (AMD EPYC).", "Our DFT code, r²SCAN single point, 9 runs: from 13 s (18 atoms, 200 k-points) to 87 s (36 atoms, 48 k-points, spin-polarised, light settings) on 16 vCPUs (AMD EPYC), summing to 4.2 min.", "Our DFT code, r²SCAN relaxation (18 atoms, 96 k-points, 5 steps): 18 s on 16 vCPUs (AMD EPYC).", "Our DFT code, r²SCAN single point with band energies (18 atoms, 96 k-points, bands at 68 k-points): 30 s on 16 vCPUs (AMD EPYC).", "Our DFT code, r²SCAN single point with density of states (18 atoms, 45 k-points, 360-point k-mesh for the density of states): 15 s on 16 vCPUs (AMD EPYC).", "Our DFT code, r²SCAN+SOC single point with density of states (18 atoms, 45 k-points, 360-point k-mesh for the density of states): 46 s on 16 vCPUs (AMD EPYC).", "Together these used 1.7 vCPU-hours."]}}